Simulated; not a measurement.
{"formula": "TlBiP2S7", "space_group": "P2_1/c", "property": "refractive index and optical absorption", "method": {"name": "r²SCAN with spin–orbit coupling, by independent particles, with the shift that would give HSE06's gap without the coupling, and without excitons, local fields or phonons", "program": "dft", "known_error": "In our tests it missed 15 measured gaps of compounds of Tl, Pb or Bi by 0.4 eV on average, mostly too low, and eight refractive indices were 4% too high."}, "notes": ["Each transition is smeared by 0.1 eV, which limits how well an onset is placed.", "Local fields, which are strong in a molecule or a molecular ion, would lower the index most along its bonds, and can halve the birefringence.", "The remaining notes are on the crystal's structure and ground state.", "Without spin–orbit coupling, the gap in r²SCAN of a compound of Pb, Bi or Po can be far wider than the real one, as it is in PbTe and Bi₂Te₃.", "With spin–orbit coupling a gap in r²SCAN is usually too narrow, so it needn't be nearer the real one than the gap without."], "caution": "The crystal's structure or ground state is in some doubt; see the notes after the results.", "values": {"refractive_index_at_long_wavelengths": 2.61, "electronic_permittivity": 6.83, "refractive_index_at_589_nm": 2.89, "refractive_index_at_589_nm_by_polarisation": {"at 4° from a": 2.83, "along b": 2.86, "nearly perpendicular to the ab plane": 2.99}, "birefringence_at_long_wavelengths": 0.094, "birefringence_at_589_nm": 0.16, "abbe_number": null, "onset_of_direct_absorption_at_1_per_μm_eV": 2.49, "onset_above_band_gap_eV": 0.13, "onset_of_direct_absorption_at_10_per_μm_eV": 2.75, "direct_absorption_at_589_nm_per_μm": 0, "efficiency_of_an_ideal_solar_cell_0.5_μm_thick_by_direct_absorption_percent": 12.5}, "structure": {"cell": {"a": 9.602, "b": 12.521, "c": 9.184, "beta": 90.68}, "sites": [["Tl", "4e", 0.1166, 0.1868, 0.1168], ["Bi", "4e", 0.3433, 0.6374, 0.6304], ["P", "4e", 0.2226, 0.6054, 0.9836], ["P", "4e", 0.3208, 0.0356, 0.8011], ["S", "4e", 0.1169, 0.707, 0.1125], ["S", "4e", 0.126, 0.5558, 0.7969], ["S", "4e", 0.1707, 0.5308, 0.4278], ["S", "4e", 0.2464, 0.0475, 0.582], ["S", "4e", 0.3472, 0.1915, 0.848], ["S", "4e", 0.4069, 0.674, 0.9327], ["S", "4e", 0.4983, 0.5517, 0.3128]], "relaxed_in": "r²SCAN", "starting_structure": "a measured one from the Crystallography Open Database"}, "ground_state": {"method": "r²SCAN", "program": "dft", "energy_above_hull_meV_per_atom": 0, "magnetic_order": "none"}, "notes_on_the_results": {"notes": ["Every transition is moved up by 0.52 eV, which without the coupling would make the least direct gap 3.09 eV, as in HSE06. The coupling narrows r²SCAN's least direct gap by 0.73 eV, to 1.85 eV, which the shift makes 2.37 eV. It narrows r²SCAN's band gap by 0.64 eV, and the same change turns the 3.01 eV in HSE06 into 2.37 eV.", "Some polarisation reaches 1 per μm at 2.47 eV, and at 2.56 eV all of them do, a spread of 0.09 eV. The first polarisation lies at 14° from c and the last at 13° from a, 88° apart.", "Up to 9 eV, the mean ε₂, smoothed by 0.1 eV, has a peak of 9.2 at 4.9 eV.", "The mean index rises by 0.4277 from 656 to 486 nm, for an Abbe number of 4.4, which doesn't count, since the crystal absorbs at or near those wavelengths.", "Sunlight (AM1.5G) offers 7.9 mA/cm² above the band gap of 2.37 eV, of which a film 500 nm thick on a mirror, with no reflection at its front, absorbs 6.6. With only the radiative loss of a perfect absorber with that gap, a film's efficiency would be 12.5%.", "Without the coupling, by the same functional and shift, absorption would reach 1 per μm at 3.16 eV, which is 0.15 eV above its band gap of 3.01 eV; the spread between polarisations would be 0.10 eV; the index at 589 nm would be 2.74; the Abbe number would be 10.3; a film's efficiency would be 3.0%.", "The remaining notes are on the crystal's structure and ground state.", "The ground state's band edges weren't searched for again with spin–orbit coupling, so its gap with that may be too wide."]}, "run_times": {"this_property": ["r²SCAN single point (44 atoms, 8 k-points): 27 s on 4 vCPUs (AMD EPYC).", "r²SCAN single point (44 atoms, 36 k-points): 18 s on 16 vCPUs (AMD EPYC).", "HSE06 single point with band energies (44 atoms, 4 k-points, bands at 5 k-points): 35 s on 32 vCPUs (AMD EPYC).", "r²SCAN+SOC single point with band energies (44 atoms, 8 k-points, with a search for the band edges over many further k-points): 39 s on 16 vCPUs (AMD EPYC).", "r²SCAN+SOC single point with independent-particle optics (44 atoms, 12 k-points, 96-point k-mesh for the optics, 720 bands): 12 min on 16 vCPUs (AMD EPYC).", "r²SCAN single point with independent-particle optics, 2 runs (44 atoms, 360 bands): 69 s (3×3×3 k-mesh, k·p interpolation between the k-points) and 1.8 min (12 k-points, 96-point k-mesh for the optics) on 16 vCPUs (AMD EPYC).", "Together these used 4.4 vCPU-hours."]}}